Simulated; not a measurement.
{"formula": "YAuGe", "space_group": "P6_3mc", "property": "Seebeck coefficient against doping and temperature", "of": {"carriers": "holes"}, "method": {"name": "Boltzmann equation at a constant relaxation time, on HSE06's bands with spin–orbit coupling, as our own script fitted them to its levels and r²SCAN's", "program": "The DFT code and BoltzTraP2 26.3.1", "known_error": "In our tests on five undoped semimetals at 300 K, it had the wrong sign in two, and missed the measured coefficients by 8 to 79 μV/K, while it gave another, Fe₂VAl, a false gap of about 1 eV. In later tests with the DFT code on ScAs and WSi₂, whose bands overlap by over 1 eV, it had the right signs, and missed their small coefficients by up to 7 μV/K. Our only test on a doped crystal whose bands overlap by over 0.1 eV in r²SCAN was Cu₃SbSe₄, which is really a semiconductor, and there it missed measured coefficients by up to 370 μV/K."}, "notes": ["BoltzTraP2 interpolated the bands from 720 k-points that symmetry leaves distinct, and misses further points near the edges by about 3 meV.", "Each mass is that of one parabolic band with as many holes and the same conductivity or Seebeck coefficient. Those are of the holes alone, and count the undoped crystal's own among them.", "The values without an axis are for grains of all orientations side by side.", "While one sign of carrier conducts, the coefficient depends on how the relaxation time changes with energy, and not on its length. The second set of values has scattering in proportion to the density of states, which in doped crystals missed measurements by more, nearly always falling short, and sometimes had the wrong sign. Among undoped semimetals it had the measured sign in CoSi, NbP, NbAs, TaAs and ScAs, but on r²SCAN's bands not in Fe₂VAl.", "Doping only moves the Fermi level in the static crystal's bands, which is crude at 10²¹ per cm³. Phonon drag and polarons are left out, and whether the crystal can be so doped or so heated isn't calculated."], "caution": "Some of these results are doubtful; see the notes after them.", "values": {"net_doping_per_cm3": [1e+18, 1e+19, 1e+20, 1e+21], "seebeck_coefficient_microvolt_per_K": {"300 K": [-30, -29, -8, null], "600 K": [-25, -23, -6, null], "900 K": [-14, -13, 0, null]}, "seebeck_coefficient_with_scattering_by_density_of_states_microvolt_per_K": {"300 K": [113, 110, 74, null], "600 K": [67, 65, 47, null], "900 K": [46, 45, 35, null]}, "seebeck_coefficient_by_axis_microvolt_per_K": {"a": {"300 K": [-30, -29, -9, null], "600 K": [-23, -22, -6, null], "900 K": [-11, -9, 2, null]}, "c": {"300 K": [-30, -28, -6, null], "600 K": [-32, -30, -7, null], "900 K": [-31, -29, -9, null]}}, "conductivity_over_relaxation_time_1e18_per_ohm_m_s": {"300 K": [28, 28, 27, null], "600 K": [33, 33, 32, null], "900 K": [38, 38, 38, null]}, "conductivity_over_relaxation_time_by_axis_1e18_per_ohm_m_s": {"a": {"300 K": [36, 36, 34, null], "600 K": [41, 41, 40, null], "900 K": [47, 47, 47, null]}, "c": {"300 K": [14, 13, 13, null], "600 K": [16, 16, 16, null], "900 K": [21, 21, 21, null]}}, "undoped_seebeck_coefficient_microvolt_per_K": {"300 K": -30, "600 K": -25, "900 K": -14}, "undoped_seebeck_coefficient_with_scattering_by_density_of_states_microvolt_per_K": {"300 K": 113, "600 K": 67, "900 K": 46}, "undoped_seebeck_coefficient_by_axis_microvolt_per_K": {"a": {"300 K": -30, "600 K": -24, "900 K": -11}, "c": {"300 K": -30, "600 K": -32, "900 K": -31}}, "undoped_conductivity_over_relaxation_time_1e18_per_ohm_m_s": {"300 K": 28, "600 K": 33, "900 K": 38}, "undoped_conductivity_over_relaxation_time_by_axis_1e18_per_ohm_m_s": {"a": {"300 K": 36, "600 K": 41, "900 K": 47}, "c": {"300 K": 14, "600 K": 16, "900 K": 21}}, "undoped_carriers_of_each_sign_per_cm3": {"300 K": 1.4e+20, "600 K": 1.8e+20, "900 K": 2.4e+20}, "fermi_level_below_the_valence_band_top_eV": {"300 K": [0.44, 0.44, 0.46, null], "600 K": [0.49, 0.49, 0.52, null], "900 K": [0.55, 0.55, 0.58, null]}, "conductivity_mass_in_electron_masses": {"300 K": [0.18, 0.18, 0.19, null], "600 K": [0.2, 0.2, 0.21, null], "900 K": [0.22, 0.23, 0.23, null]}, "seebeck_mass_in_electron_masses": {"300 K": [0.25, 0.25, 0.24, null], "600 K": [0.24, 0.24, 0.24, null], "900 K": [0.25, 0.25, 0.25, null]}, "highest_power_factor_over_relaxation_time_1e10_W_per_m_K2_s": {"300 K": 0.99, "600 K": 4.1, "900 K": 9.1}, "doping_at_that_power_factor_per_cm3": {"300 K": 6e+20, "600 K": 8e+20, "900 K": 9e+20}, "seebeck_coefficient_at_that_power_factor_microvolt_per_K": {"300 K": 13, "600 K": 25, "900 K": 37}, "overlap_of_these_bands_eV": 0.45}, "structure": {"cell": {"a": 4.422, "c": 7.414}, "sites": [["Y", "2a", 0, 0, 0], ["Au", "2b", "1/3", "2/3", 0.2163], ["Ge", "2b", "1/3", "2/3", 0.7914]], "relaxed_in": "r²SCAN", "starting_structure": "a measured one from the Crystallography Open Database"}, "ground_state": {"method": "r²SCAN", "program": "dft", "energy_above_hull_meV_per_atom": 0, "magnetic_order": "none"}, "notes_on_the_results": {"notes": ["The bands are r²SCAN's, corrected by a fit to HSE06's own levels at 65 k-points. Near the edges the fit misses a point that is left out of it by about 21 meV, on average.", "The bands have an overlap of 0.45 eV, against an overlap of 0.34 eV in r²SCAN with spin–orbit coupling. A narrow gap or an overlap can change much with the method, and these results with it. HSE06 was made self-consistent on a thin k-mesh, which can widen a narrow gap by about 0.05 eV.", "Within 0.3 eV of their top, the valence bands have maxima at Γ (one valley) and at Γ (one valley, 0.07 eV lower).", "If the real crystal has a gap, even HSE06 may leave it too narrow or closed, since the structure was relaxed without one, which can move the bonds that set it.", "The undoped crystal's own electrons and holes change the coefficient by 10 μV/K or more up to 10²⁰ per cm³ at 300 K, up to 10²⁰ at 600 K and up to 10²⁰ at 900 K, and the second set's often at heavier doping and lower temperature too. Those values, of which some even have their sign reversed, hang on the overlap, and on giving electrons and holes the same relaxation time.", "The undoped values hang on the overlap, and the coefficient above all on the assumption that electrons and holes have the same relaxation time. At 300, 600 and 900 K the two sets disagree even in its sign, so the bands alone don't settle it.", "A null Seebeck coefficient at one doping is where the Fermi level would lie over 0.5 eV beyond the overlap, which wasn't calculated.", "The highest power factor is sought among the dopings of 10¹⁷ to 10²¹ per cm³ that give the coefficient the carriers' own sign, and leave the Fermi level within 0.5 eV of the overlap. At 600 and 900 K it is still rising at one of those limits. At 300, 600 and 900 K its coefficient is under 100 μV/K in size, so the carriers' own conduction of heat would leave a poor thermoelectric.", "The remaining notes are on the crystal's structure and ground state.", "Learned potentials relaxed some other structures of this formula and put them higher, and DFT didn't calculate them, so one may still be lower.", "Spin–orbit coupling takes the ground state's density of states at the Fermi level from 0.13 to 0.10 per eV per atom."]}, "run_times": {"this_property": ["r²SCAN+SOC single point with band energies, 10 runs (6 atoms, 600 k-points): from 17 s (bands at 8 k-points) to 50 s (bands at 122 k-points) on 16 vCPUs (AMD EPYC), summing to 4.6 min.", "Gaussian-process model of a hybrid's correction to the bands, 5 runs: 4 to 6 s each on 4 vCPUs (Intel Xeon), summing to 26 s.", "HSE06+SOC single point with band energies, 4 runs (6 atoms, 48 k-points, light settings): from 3.6 min (bands at 13 k-points) to 8.9 min (bands at 18 k-points) on 16 vCPUs, summing to 22 min.", "BoltzTraP2, band interpolation and Boltzmann transport (6 atoms, 20 bands, 720 irreducible k-points): 43 s on 4 vCPUs (Intel Xeon).", "BoltzTraP2, band interpolation and search for valleys (6 atoms, 20 bands, 720 irreducible k-points): 32 s on 4 vCPUs (Intel Xeon).", "Together these used 7.2 vCPU-hours."]}}